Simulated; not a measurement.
{"formula": "Mo6Fe6C", "space_group": "Fd-3m", "property": "orbital make-up of the electronic states", "method": {"name": "r²SCAN, with Löwdin's projections of the states", "program": "our DFT code", "known_error": "In our tests on 61 crystals, our DFT code and VASP agreed within 0.05 eV on a centre and 1 point on a share nine times in ten, but another choice of orbitals often changes a share by 10 to 60% of itself, and typically moves a centre by 0.1 eV, or by 0.3 for an early metal's d and 0.7 for a metal's p."}, "notes": ["Our DFT code projects the states on free atoms' orbitals, made orthogonal by Löwdin's method, and our own script averages over energy, so counts and shares are approximate.", "A shell's centre is the mean energy of the middle 80% of its filled states, over all its element's atoms, and its marks are the means around their 10% and 90% points. Its count includes its share of the bonds, so a formally empty shell has one too.", "Energies are from the Fermi level, and states are counted down to −12 eV, or −17 for Mo 4d and C 2p. A shell may have gaps between its marks, so its centre is a mean and needn't be a level. Weight in a distant band can pull a mark far out, and the centre too.", "Densities of states are of both spins, and are converged to about 5%, except beside narrow peaks and in dips. Those at the Fermi level are averaged over about 0.1 eV, so beside a steep edge they take in its tail.", "The rest of the states lies in shells that aren't named, such as most elements' outer s, or in no orbital, as between the atoms. Most metals' empty p shells aren't projected on, so their neighbours' counts and shares take in part of that weight.", "The remaining notes are on the crystal's structure and ground state.", "r²SCAN puts the magnetic metals Cr, Fe and Co too low in energy beside many of their compounds, so one that has been made can seem unstable, most of all where that element is among its competing phases.", "r²SCAN can give a metal moments that are too large, or that the real one lacks, and can choose the wrong order."], "structure": {"origin_choice": 2, "cell": {"a": 11.03}, "sites": [["Mo", "48f", 0.4312, 0.125, 0.125], ["Fe", "16c", 0, 0, 0], ["Fe", "32e", 0.2071, 0.2071, 0.2071], ["C", "8b", 0.375, 0.375, 0.375]], "relaxed_in": "r²SCAN", "starting_structure": "a guess, made by putting other elements into another crystal's structure, and relaxing or resizing it with learned potentials"}, "values": {"filled_shells": {"Mo 4d": {"electrons_per_atom": 5.2, "centre_eV": -2.68, "lower_mark_eV": -5.3, "upper_mark_eV": -0.6}, "Fe 3d": {"electrons_per_atom": 6.7, "centre_eV": -2.79, "lower_mark_eV": -4.8, "upper_mark_eV": -0.9}, "C 2p": {"electrons_per_atom": 3.2, "centre_eV": -4.98, "lower_mark_eV": -6.2, "upper_mark_eV": -2.4}}, "states_at_the_fermi_level_per_eV_per_atom": 0.72, "mean_states_per_eV_per_atom_in_ranges_from_the_fermi_level": {"−1.5 to 0 eV": 0.92, "−0.3 to 0 eV": 0.75, "0 to 0.3 eV": 0.67, "0 to 1.5 eV": 0.87}, "shares_at_the_fermi_level_percent": {"Mo 4d": 56, "Fe 3d": 35, "C 2p": 1, "the rest": 8}, "states_at_the_fermi_level_per_eV_per_atom_of_its_element": {"Mo 4d": 0.87, "Fe 3d": 0.55, "C 2p": 0.055}}, "ground_state": {"method": "r²SCAN", "program": "our DFT code", "energy_above_hull_meV_per_atom": 68, "magnetic_order": "ferromagnetic"}, "notes_on_the_results": {"notes": ["Within 1.5 eV of the Fermi level the density of states, per eV and atom and averaged over about 0.1 eV, is highest (1.32) at the lower end of that range. Within 1.5 eV of the Fermi level it is lowest (0.59) at +0.20 eV."]}, "run_times": {"this_property": ["Our DFT code, r²SCAN single point with density of states (26 atoms, 6×6×6 k-mesh, 11×11×11 k-mesh for the density of states, spin-polarised): 94 s on 16 vCPUs (Intel Xeon)."]}}